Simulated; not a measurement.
{"formula": "Rb3Nb6SBr17", "space_group": "C2/c", "property": "relaxed structure and formation energy", "method": {"name": "r²SCAN+rVV10", "program": "dft", "known_error": "On compounds with a large volume per atom in our tests, it missed measured formation enthalpies by 0.06 eV per atom and volumes by 1.7% on average. Its competing phases and elements may have used any of our builds. Put on one zero, their energies agreed within 0.13 meV per atom in nine of ten, but about one magnetic run in fifty ended in another state."}, "notes": ["A learned potential took the relaxation's first steps, and DFT finished it. No distortion of lower symmetry was looked for, except any that an order of spins or orbitals brings, so the crystal may be unstable against one.", "The hull is built from a list of measured and predicted phases of these elements, in the same method. Most of those were relaxed by a learned potential and then loosely by DFT, which in a few left the potential's cell as it was.", "In our tests the cohesive energies of 22 transition metals missed by 0.4 eV per atom on average, and a compound carries its elements' errors in proportion.", "A label such as Rb1 counts that element's sites, in the structure's order.", "The formation energy is relative to bcc Rb, bcc Nb, orthorhombic S₈ and solid Br₂.", "Our list of phases has no other structure of this formula, so none was compared."], "caution": "Some of these results are doubtful; see the notes after them.", "values": {"formation_energy_eV_per_atom": -1.351, "energy_above_hull_meV_per_atom": 0, "cohesive_energy_eV_per_atom": 3.99, "band_gap_eV": 0.54, "gap_is_direct": false, "least_direct_gap_eV": 0.56, "density_g_per_cm3": 4.87, "volume_Å3_per_atom": 27.84, "magnetic_order": "none", "dimensions_of_bonding": 3, "is_polar": false, "nearest_neighbours_Å": {"Nb–S": 2.35, "Nb–Br": 2.58, "Rb–Br": 3.4}, "neighbours": {"Rb1": "12 Br (10 at 3.54 to 3.78 and 2 at 4.27 Å) [RbBr₁₂ anticuboctahedron]", "Rb2": "12 Br at 3.40 to 4.10 Å [RbBr₁₂ anticuboctahedron]", "Nb1, Nb2 and Nb3": "1 S at 2.35 to 2.36 Å, 5 Br at 2.58 to 2.80 Å and 2 Nb at 2.92 to 2.95 Å [NbSBr₅ octahedron, angles 80 to 107°]", "S": "6 Nb (2 at 2.35 and 4 at 2.36 Å)", "Br1": "2 Nb at 2.80 Å (129° apart) and 2 Rb at 4.00 Å", "Br2 and Br7": "2 Nb at 2.60 to 2.70 Å (69 to 75° apart) and 2 Rb at 3.56 to 4.10 Å", "Br3": "2 Nb at 2.71 Å (74° apart) and 3 Rb (1 at 3.64, 1 at 3.78 and 1 at 3.90 Å)", "Br4, Br5 and Br8": "2 Nb at 2.58 to 2.67 Å (69 to 76° apart) and 1 Rb at 3.59 to 3.78 Å", "Br6": "1 Nb at 2.73 Å and 4 Rb at 3.54 to 3.91 Å", "Br9": "1 Nb at 2.69 Å and 3 Rb (1 at 3.40, 1 at 3.50 and 1 at 4.27 Å)"}, "lowest_mixture_of_other_formulas": [{"formula": "RbNb3SBr7", "space_group": "P2_1/c", "share_of_atoms": 0.444, "formation_energy_eV_per_atom": -1.326, "structure_is_by_analogy": true}, {"formula": "Nb3Br8", "space_group": "R-3m", "share_of_atoms": 0.407, "formation_energy_eV_per_atom": -1.123, "structure_is_from": "the Materials Project"}, {"formula": "RbBr", "space_group": "Pm-3m", "share_of_atoms": 0.148, "formation_energy_eV_per_atom": -1.985, "structure_is_from": "the Materials Project"}], "energy_above_that_mixture_meV_per_atom": -10}, "measured": ["Measured at an unlisted temperature: a = 17.124 Å, b = 18.853 Å, c = 9.397 Å and β = 90.77° (Angewandte Chemie (German Edition) 106, 2022, 1994; COD 1536646). The relaxed volume is 0.9% smaller. In the measured cell, the relaxed fractional coordinates put every atom within 0.04 Å of its measured place.", "Measured: volume 28.09 Å³/atom (diffraction)."], "structure": {"cell": {"a": 17.019, "b": 18.803, "c": 9.395, "beta": 90.63}, "sites": [["Rb", "4e", 0, 0.0477, 0.25], ["Rb", "8f", 0.2201, 0.4461, 0.1667], ["Nb", "8f", 0.0173, 0.3206, 0.5176], ["Nb", "8f", 0.0739, 0.187, 0.6403], ["Nb", "8f", 0.129, 0.3236, 0.759], ["S", "4e", 0, 0.7228, 0.25], ["Br", "4e", 0, 0.3852, 0.25], ["Br", "8f", 0.0611, 0.4356, 0.8901], ["Br", "8f", 0.0663, 0.1213, 0.8961], ["Br", "8f", 0.0811, 0.2182, 0.3737], ["Br", "8f", 0.1301, 0.2756, 0.0269], ["Br", "8f", 0.1322, 0.0587, 0.5553], ["Br", "8f", 0.1485, 0.3914, 0.5189], ["Br", "8f", 0.2198, 0.2208, 0.6808], ["Br", "8f", 0.2368, 0.1088, 0.1687]], "relaxed_in": "r²SCAN+rVV10", "before_relaxation": {"source": "a measured one from the Crystallography Open Database", "space_group": "C2/c", "cell": {"a": 17.124, "b": 18.853, "c": 9.397, "beta": 90.77}, "sites": [["Rb", "4e", 0, 0.0491, 0.25], ["Rb", "8f", 0.2202, 0.4464, 0.1682], ["Nb", "8f", 0.0168, 0.321, 0.5162], ["Nb", "8f", 0.0738, 0.1865, 0.6408], ["Nb", "8f", 0.1288, 0.3243, 0.7615], ["S", "4e", 0, 0.7227, 0.25], ["Br", "4e", 0, 0.385, 0.25], ["Br", "8f", 0.0608, 0.4351, 0.8903], ["Br", "8f", 0.0655, 0.1225, 0.8964], ["Br", "8f", 0.0812, 0.2194, 0.3754], ["Br", "8f", 0.1286, 0.2759, 0.0275], ["Br", "8f", 0.1312, 0.0597, 0.5561], ["Br", "8f", 0.1475, 0.3905, 0.5207], ["Br", "8f", 0.2181, 0.2214, 0.6817], ["Br", "8f", 0.2383, 0.1094, 0.1659]]}}, "notes_on_the_results": {"notes": ["With a gap as narrow as this crystal's, r²SCAN+rVV10 can put the wrong valley lowest, as it does in Ge.", "Through its 1 S and 5 Br, Nb1 shares a face with 1 Nb, edges with 2 Nb, and corners with 3 Nb (Nb–S/Br–Nb 129 to 139°). Through their 1 S and 5 Br, Nb2 and Nb3 each share a face with 1 Nb, edges with 2 Nb, and corners with 2 Nb (Nb–S–Nb 137 to 139°). That count leaves out Rb.", "The RbBr in the mixture lies 3 meV per atom below its usual form, which is in space group Fm-3m (COD 9009737).", "The relaxed crystal is itself among the listed phases, one from the Materials Project, and the Materials Project or the COD lists a sample in its space group.", "No lower state came from starting with parallel or opposed spins. The first, coarse run had moments, which died in the relaxation.", "The band gap is indirect, from the zone-boundary point k = (0.5, 0.5, −0.5) to a point near k = (0.87, 0, −0.22). At their nearest, the two edges' k-points lie 0.28 Å⁻¹ apart. The least direct gap lies at a point near k = (0.58, 0, −0.47). Here k is in the reciprocal axes of the conventional cell.", "At its size, the gap in r²SCAN+rVV10 is typically 20 to 40% too narrow, by our tests, and can be under half the real one."]}, "run_times": {"relaxation_and_ground_state": ["The learned potential PET-MAD, first guess at the structure, which DFT may not use (54 atoms): 21 s on 4 vCPUs (Intel Xeon).", "r²SCAN+rVV10 single point, 5 runs (54 atoms): from 11 s (8 k-points, light settings) to 57 s (8 k-points, spin-polarised) on 16 vCPUs (AMD EPYC), summing to 2.6 min.", "r²SCAN+rVV10 relaxation, 2 runs (54 atoms, 16 k-points, spin-polarised): 1.7 min (8 steps) and 2.4 min (9 steps) on 16 vCPUs (AMD EPYC).", "r²SCAN+rVV10 single point with band energies, 2 runs (54 atoms, 16 k-points): 56 s (bands at 51 k-points) and 77 s (bands at 61 k-points) on 16 vCPUs (AMD EPYC).", "Together these used 2.4 vCPU-hours."]}}